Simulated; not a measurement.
{"formula": "Th2Co2Au", "space_group": "Cmmm", "property": "plasma frequency and Fermi velocity", "method": {"name": "r²SCAN", "program": "The DFT code and BoltzTraP2 26.3.1", "known_error": "In our tests on 28 metals, its plasma frequencies missed the measured ones by 13% in the median and were mostly too high, most of all in the magnets Fe and FeSn, at 1.7 and 2.6 times the measured."}, "notes": ["BoltzTraP2 interpolated the bands from 860 irreducible k-points. The sums over the Fermi surface are at 300 K, without spin–orbit coupling. The plasma frequency is Drude's, unscreened. All electrons are taken to have one mean free path λ, which isn't calculated. Correlations that make electrons heavier are left out.", "The remaining notes are on the crystal's structure and ground state.", "r²SCAN puts the magnetic metals Cr, Fe and Co too low in energy beside many of their compounds, so one that has been made can seem unstable, most of all where that element is among its competing phases."], "caution": "The crystal's structure or ground state is in some doubt; see the notes after the results.", "values": {"plasma_frequency_eV": 4.08, "rms_fermi_velocity_1e5_m_per_s": 3.79, "resistivity_times_mean_free_path_1e-16_ohm_m2": 12.4, "lowest_plasma_frequency_eV": 3.07, "highest_plasma_frequency_eV": 4.55, "resistivity_times_mean_free_path_along_best_axis_1e-16_ohm_m2": 10.0, "resistivity_times_mean_free_path_along_worst_axis_1e-16_ohm_m2": 19.0}, "structure": {"cell": {"a": 3.829, "b": 14.278, "c": 3.682}, "sites": [["Th", "4i", 0, 0.1399, 0], ["Co", "4j", 0, 0.3148, 0.5], ["Au", "2c", 0.5, 0, 0.5]], "relaxed_in": "r²SCAN", "starting_structure": "a guess, made by putting other elements into another crystal's structure, and relaxing or resizing it with learned potentials"}, "ground_state": {"method": "r²SCAN", "program": "dft", "energy_above_hull_meV_per_atom": 16, "magnetic_order": "none"}, "notes_on_the_results": {"notes": ["The plasma frequency is 4.55 eV along c, 4.45 along a and 3.07 along b, with a root mean square of 4.08. On their own k-mesh, these sums have 0.89 states per eV and atom at the Fermi level.", "The resistivity times λ is 10.0 × 10⁻¹⁶ Ω m² along c, 11.1 along a and 19.0 along b, with a harmonic mean of 12.4.", "The remaining notes are on the crystal's structure and ground state.", "Learned potentials relaxed some other structures of this formula and put them higher, and DFT didn't calculate them, so one may still be lower."]}, "run_times": {"this_property": ["r²SCAN single point with band energies, 4 runs (5 atoms, 448 k-points): from 8 s (bands at 138 k-points) to 13 s (bands at 320 k-points) on 4 vCPUs (AMD EPYC), summing to 45 s.", "r²SCAN single point with band energies (5 atoms, 448 k-points, bands at 860 k-points): 7 s on 16 vCPUs (AMD EPYC).", "BoltzTraP2, band interpolation and Boltzmann transport, 3 runs (5 atoms, 6 bands): from 5 s (138 irreducible k-points) to 9 s (860 irreducible k-points) on 4 vCPUs (AMD EPYC), summing to 20 s.", "Together these used 6.2 vCPU-minutes."]}}